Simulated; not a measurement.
{"formula": "GaNH2", "space_group": "P3m1", "property": "band gap", "method": {"name": "HSE06, without phonons or spin–orbit coupling, but for the values that name the coupling", "program": "dft", "known_error": "In our tests on crystals other than halides to which it gave 4 to 6 eV, HSE06 missed 14 measured band gaps by 0.4 eV on average, nearly always too narrow, and 28 edges of absorption by as much, either way."}, "values": {"band_gap_eV": 4.9, "gap_type": "direct", "valence_top_at": "A", "conduction_bottom_at": "A", "least_direct_gap_eV": 4.9, "band_gap_with_spin_orbit_eV": 4.89}, "structure": {"cell": {"a": 3.183, "c": 4.639}, "sites": [["Ga", "1a", 0, 0, 0], ["N", "1b", "1/3", "2/3", 0.1388], ["H", "1a", 0, 0, 0.6624], ["H", "1b", "1/3", "2/3", 0.359]], "relaxed_in": "r²SCAN+rVV10", "starting_structure": "a calculated one from the Alexandria database"}, "ground_state": {"method": "r²SCAN+rVV10", "program": "dft", "energy_above_hull_meV_per_atom": 0, "band_gap_eV": 3.91, "magnetic_order": "none"}, "notes_on_the_results": {"notes": ["The gap with spin–orbit coupling is HSE06's, less the 0.01 eV that the coupling takes from the gap in r²SCAN on this structure."]}, "run_times": {"this_property": ["HSE06 single point (4 atoms, 144 k-points): 6 s on 16 vCPUs (AMD EPYC).", "r²SCAN single point, 2 runs (4 atoms): 3 s (240 k-points) and 6 s (1,125 k-points) on 4 vCPUs (AMD EPYC).", "r²SCAN single point with band energies, 3 runs (4 atoms, 240 k-points): from 4 s (bands at 15 k-points) to 7 s (bands at 193 k-points) on 4 vCPUs, summing to 15 s.", "r²SCAN+SOC single point with band energies (4 atoms, 240 k-points, with a search for the band edges over many further k-points): 7 s on 4 vCPUs (AMD EPYC).", "Together these used 3.7 vCPU-minutes.", "Of these, the runs added for a study of the band edges with spin–orbit coupling (methods run: r²SCAN, r²SCAN+SOC) used 2.1 vCPU-minutes.", "A calculation may also rest on runs that weren't added for it."]}}